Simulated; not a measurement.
{"formula": "Mg8IrAu2", "space_group": "C2/m", "property": "Mössbauer parameters", "of": {"nucleus": "197Au"}, "method": {"name": "r²SCAN", "program": "dft", "known_error": "Those of linear gold(I) were 11 to 38% too small, and those of square-planar gold(III) up to 1.9 mm/s off, most of all where the measured one is near zero."}, "notes": ["Spin–orbit coupling is left out, which can move the gradients at and beside Ir and Au. In our tests it moved some heavy elements' by next to nothing, and Bi's in Bi₂Se₃ by over half.", "The line was fitted to shifts from −1.47 to +2.45 mm/s, so one outside that range may be further off."], "structure": {"cell": {"a": 15.081, "b": 4.553, "c": 6.569, "beta": 112.65}, "sites": [["Mg", "4i", 0.1056, 0, 0.4304], ["Mg", "4i", 0.1622, 0, 0.9285], ["Mg", "4i", 0.3188, 0, 0.7502], ["Mg", "4i", 0.4778, 0, 0.2127], ["Ir", "2a", 0, 0, 0], ["Au", "4i", 0.3175, 0, 0.3243]], "relaxed_in": "r²SCAN", "starting_structure": "a calculated one from the Alexandria database"}, "values": {"sites": {"Au": {"isomer_shift_mm_per_s": null, "quadrupole_splitting_mm_per_s": 1.42, "Vzz_1e21_V_per_m2": 12.7, "asymmetry": 0.55, "Vzz_axis": "towards a neighbouring Mg"}}}, "ground_state": {"method": "r²SCAN", "program": "dft", "energy_above_hull_meV_per_atom": 28, "magnetic_order": "none"}, "notes_on_the_results": {"notes": ["The parameters are for atoms at rest. Velocities are for the γ ray of 77.3 keV. The splitting has the sign of eQVzz, for the ground level's tabulated quadrupole moment Q of +547 mb (Stone, IAEA, INDC(NDS)-0833, 2021).", "At Au the isomer shift comes out as +5.78 mm/s.", "By Löwdin's projections in the DFT code, Au's d orbitals hold 9.83 electrons, and dxy + dx²−y² − (dxz + dyz)/2 − dz² is −0.01, with z along the axis of Vzz. These counts move charge from anions to cations, so they compare only between sites with like neighbours, and to about 0.03 electron. A positive imbalance makes Vzz more positive, but uneven p orbitals, which aren't counted, often outweigh it.", "The isomer shift is against a source in Pt, from the density at the nucleus by a straight line that is fitted to the measured shifts of 12 sites. It misses those by nearly a fifth of their range, so the shift isn't given as a value."]}, "run_times": {"this_property": ["r²SCAN single point with electric field gradients (11 atoms, 960 k-points): 93 s on 4 vCPUs (Intel Xeon).", "r²SCAN single point with electric field gradients on a coarser k-mesh as a check (11 atoms, 480 k-points): 32 s on 4 vCPUs (Intel Xeon).", "r²SCAN single point (11 atoms, 480 k-points): 14 s on 16 vCPUs (AMD EPYC).", "Together these used 12 vCPU-minutes."]}}